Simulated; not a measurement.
{"material": "amorphous SiO₂/largely crystalline HfO₂ with an oxide layer of Tb, at 10.9×10¹⁴ cations/cm²", "family": "thinner and thicker dipole layers between amorphous silica and largely crystalline hafnia", "design": {"dopant": "Tb", "codopant": null, "share": 50, "cations": 12}, "added_cations_1e14_per_cm2": {"Tb": 10.88}, "method": "Learned potentials made this structure. NEP89 quenched the two films, and PET-MAD relaxed them, and then, with every mass set to 25 u, melted the middle of the stack at 5000 K, held it at 3200 K for 4.5 ps, cooled it to 1400 K in 9 ps and then to 100 K, and relaxed it. r²SCAN in our DFT code at 500 eV (PAW, Γ point, dipole correction) then relaxed it for up to 12 steps, towards 0.12 eV/Å. Atoms tagged 0 stayed where the potentials put them, and those tagged 2 moved as one body. The undoped stacks' and crystalline oxides' values were calculated beforehand in our DFT code, with the same PAW files. A threshold shift is the vacuum step of a blank, which is the same stack with a layer of HfO₂, less this stack's. The learned potential is poor for open 4f shells, so it melted Y in place of Tb, and only the DFT relaxation tells the two apart. There Tb is trivalent, with its 4f electrons held in the core, so their levels are left out of the gap. The blank's layer has as many cations as this one. What HSE06 adds to the blank is taken from a blank with eight. No cell was tested for whether bonds still join the silica to the hafnia.", "check_against_measurements": "At this dose the method failed its check. With La, Al and Y, mean shifts from the blank were 0.37 V off, where predicting no shift gives 0.29, though the three came out in the measured order. From the stack with no layer, which wasn't the check's zero, they were 0.20 V off. The measured values were interpolated or scaled from other doses, and the other elements and quantities are unchecked at this one. No measured shift was compared for Tb.", "limits": "There is no silicon channel, gate metal or fixed charge, and the layer was put at the interface by hand. The potentials have no explicit long-range electrostatics. PET-MAD's energies favour large dipoles more than r²SCAN's do, so it probably exaggerates differences between layers. The slab's free faces can set its gap. The melt's height is fixed by an assumed volume for each oxide, which the added thickness mostly repeats.", "note": "This is one small glass. Its step scatters from glass to glass by 0.6 to 1.2 V, depending on the layer, so only the mean of many is a prediction. A state's shares are as our DFT code divides it among the atoms, and another division would give other shares.", "caution": "Some of these results are doubtful; see the notes after them.", "zero_of_the_shifts": "The blank only adds HfO₂ to HfO₂, which should shift nothing, yet its vacuum step lies 0.41 ± 0.05 V from that of the stack with no layer, for an unknown cause. So the zero of these shifts is unsure by about that much, and those from the blank were mostly more negative than the measured ones.", "threshold_shift_of_all_cells_V": {"mean": -0.633, "standard_error": 0.089, "cells": 128, "mean_from_the_stack_with_no_layer": -0.223}, "r2SCAN": {"vacuum_step_hafnia_less_silica_eV": -0.506, "slab_gap_eV": 4.112, "highest_filled_state_shares": {"Si": 0.0, "O": 0.95, "Hf": 0.04, "Tb": 0.0}, "lowest_empty_state_shares": {"Si": 0.08, "O": 0.63, "Hf": 0.05, "Tb": 0.24}, "threshold_shift_V": -1.43, "largest_force_left_eV_per_angstrom": 0.085, "dopants": {"Tb": {"effective_coordination_number": 5.28, "oxygen_bond_angstrom": 2.278, "share_of_its_oxygens_on_Si": 0.57, "share_of_its_oxygens_on_Hf": 0.48}}, "Si_O_Si_bridges": 37, "oxygens_on_one_Si": 22, "O_O_bonds": 0}, "structure_from_the_learned_potentials": {"cell_angstrom": [10.5, 10.5, 31.0], "elements": "Si O Si Si Si O O Si O O Si O O O O O Si O Si O O O O Si O Si Si O O O O Si O O O Si Si Si O O O Si Si Si Si O Si O O O O O O Si O O Si O O O O O O O O O Si O O Si O O Hf Hf O O O O Hf O Hf O O O O O O O Hf O O O O Hf Hf O O O Hf Hf O O Hf Hf O O O Hf O O O O O O O Hf Hf O Hf O O O O O O O O Hf O Hf O Hf Hf O O Hf O Hf O Hf O Hf Hf O O Tb Tb O O O Tb Tb Tb Tb Tb O O Tb O Tb Tb O O O O O Tb O O O O Tb O O", "tags": "000101000001100001110101011000110100001110110110101011000011010011101011212221211122111211212222122122212211221122212211112211121211211221221111111111111111111111111111111111", "positions_angstrom": [[4.517, 4.554, 6.476], [3.075, 4.313, 7.169], [4.161, 9.939, 6.493], [8.498, 7.56, 12.63], [8.043, 7.101, 6.559], [2.921, 1.031, 12.905], [4.951, 3.144, 5.82], [3.866, 0.668, 8.974], [1.1, 3.578, 8.836], [8.564, 9.489, 8.925], [5.426, 1.963, 6.836], [9.618, 10.499, 11.143], [9.273, 10.305, 15.589], [9.339, 2.092, 8.564], [1.422, 2.11, 6.729], [8.844, 5.83, 5.962], [1.598, 0.598, 7.309], [6.224, 5.857, 15.184], [4.353, 0.538, 12.189], [8.034, 8.309, 11.283], [9.036, 8.365, 6.621], [5.908, 3.991, 11.842], [6.899, 2.22, 7.402], [0.686, 4.358, 16.336], [2.257, 0.732, 8.788], [5.198, 5.384, 11.406], [9.101, 9.202, 10.388], [7.51, 6.721, 8.056], [4.508, 1.939, 8.19], [8.569, 0.456, 6.667], [3.736, 10.238, 15.478], [0.693, 7.893, 11.513], [5.689, 4.797, 7.583], [1.618, 9.162, 11.882], [2.621, 10.382, 6.274], [6.006, 6.187, 8.355], [9.541, 4.578, 6.678], [8.461, 1.982, 7.183], [5.547, 6.411, 12.67], [5.718, 5.957, 9.964], [10.354, 8.169, 10.175], [9.264, 9.726, 7.457], [5.912, 3.05, 13.193], [4.066, 8.972, 16.437], [1.624, 3.633, 7.283], [1.46, 6.518, 11.285], [0.144, 0.376, 14.86], [5.227, 0.574, 6.022], [8.115, 5.938, 12.93], [0.638, 4.596, 6.418], [1.297, 4.32, 12.755], [5.017, 7.252, 7.634], [9.883, 3.315, 10.808], [6.728, 6.467, 13.797], [9.304, 4.631, 8.311], [4.519, 5.859, 5.485], [5.155, 7.275, 6.008], [0.322, 10.137, 7.502], [9.907, 3.972, 15.333], [4.126, 0.711, 10.558], [6.736, 7.377, 5.624], [7.458, 7.994, 13.86], [4.384, 8.617, 5.587], [4.37, 9.854, 8.133], [10.102, 7.674, 12.788], [3.603, 5.112, 11.441], [2.259, 5.52, 12.291], [8.979, 3.137, 6.161], [5.628, 8.559, 16.256], [10.008, 3.449, 9.196], [5.537, 1.535, 12.714], [2.748, 6.453, 13.55], [3.805, 3.041, 23.995], [2.059, 6.555, 21.412], [9.048, 1.63, 23.51], [3.807, 1.668, 25.469], [2.058, 4.159, 23.693], [8.214, 7.837, 16.673], [0.306, 3.044, 23.99], [7.319, 0.281, 21.523], [5.534, 1.461, 21.421], [7.342, 5.476, 21.578], [5.554, 1.63, 23.509], [3.803, 6.928, 25.44], [0.477, 3.561, 17.77], [0.298, 8.002, 21.768], [5.704, 2.667, 19.687], [2.06, 9.415, 23.681], [5.625, 6.664, 21.335], [6.844, 1.26, 16.226], [7.306, 4.489, 25.513], [1.932, 5.371, 19.557], [3.802, 4.486, 25.515], [0.309, 8.299, 23.961], [5.554, 5.637, 25.079], [9.054, 4.156, 23.698], [2.169, 7.964, 19.974], [3.812, 9.725, 25.499], [9.059, 0.374, 25.087], [7.395, 9.624, 16.255], [5.554, 4.156, 23.703], [0.308, 4.489, 25.508], [7.308, 8.295, 23.965], [2.035, 1.379, 21.419], [0.305, 6.928, 25.433], [5.551, 6.884, 23.487], [3.689, 9.088, 18.004], [9.054, 6.617, 21.354], [5.563, 9.413, 23.684], [2.058, 6.888, 23.483], [3.141, 7.747, 15.827], [3.86, 2.777, 21.774], [7.303, 1.671, 25.47], [0.31, 9.726, 25.499], [0.308, 1.67, 25.46], [9.106, 1.376, 21.355], [3.81, 8.296, 23.963], [7.303, 6.929, 25.442], [7.397, 4.061, 20.026], [3.738, 0.245, 21.637], [9.183, 10.495, 19.785], [7.267, 2.805, 21.786], [9.05, 6.885, 23.484], [7.312, 9.726, 25.504], [0.328, 5.455, 21.557], [5.419, 0.074, 19.857], [0.293, 2.799, 21.797], [2.057, 5.637, 25.072], [1.957, 2.703, 19.833], [7.303, 3.042, 23.996], [0.35, 0.227, 21.603], [7.376, 9.35, 20.084], [9.055, 5.636, 25.074], [9.08, 5.26, 19.735], [7.283, 8.034, 21.817], [5.561, 0.374, 25.088], [2.062, 1.632, 23.508], [0.249, 4.05, 20.024], [9.058, 9.414, 23.682], [2.061, 0.374, 25.085], [3.916, 8.062, 21.819], [0.254, 9.21, 20.045], [3.821, 9.302, 20.18], [5.651, 7.996, 19.751], [3.613, 1.926, 17.317], [3.848, 4.104, 19.868], [3.157, 1.919, 15.076], [4.576, 9.53, 12.615], [7.135, 9.981, 18.119], [0.599, 8.647, 17.989], [10.277, 8.05, 16.161], [0.978, 0.811, 11.626], [2.899, 8.806, 13.743], [9.735, 3.667, 12.985], [3.822, 5.436, 15.245], [3.83, 5.56, 21.456], [4.738, 3.469, 14.298], [2.311, 6.994, 17.991], [10.458, 1.376, 13.537], [7.873, 3.175, 16.017], [1.632, 1.496, 18.01], [4.172, 5.779, 17.39], [7.425, 3.194, 13.819], [8.98, 8.0, 19.879], [2.152, 3.946, 15.673], [2.019, 0.046, 19.692], [5.571, 1.245, 18.004], [0.91, 9.457, 14.604], [9.076, 2.729, 19.832], [7.2, 4.259, 17.724], [5.771, 5.368, 19.657], [6.286, 6.354, 17.623], [0.761, 6.003, 16.569], [1.088, 1.234, 15.881]]}, "structure_after_r2SCAN": {"cell_angstrom": [10.5, 10.5, 31.0], "elements": "Si O Si Si Si O O Si O O Si O O O O O Si O Si O O O O Si O Si Si O O O O Si O O O Si Si Si O O O Si Si Si Si O Si O O O O O O Si O O Si O O O O O O O O O Si O O Si O O Hf Hf O O O O Hf O Hf O O O O O O O Hf O O O O Hf Hf O O O Hf Hf O O Hf Hf O O O Hf O O O O O O O Hf Hf O Hf O O O O O O O O Hf O Hf O Hf Hf O O Hf O Hf O Hf O Hf Hf O O Tb Tb O O O Tb Tb Tb Tb Tb O O Tb O Tb Tb O O O O O Tb O O O O Tb O O", "tags": "000101000001100001110101011000110100001110110110101011000011010011101011212221211122111211212222122122212211221122212211112211121211211221221111111111111111111111111111111111", "positions_angstrom": [[4.517, 4.554, 6.476], [3.075, 4.313, 7.169], [4.161, 9.939, 6.493], [8.934, 7.483, 12.478], [8.043, 7.101, 6.559], [3.206, 0.987, 12.824], [4.951, 3.144, 5.82], [3.866, 0.668, 8.974], [1.1, 3.578, 8.836], [8.564, 9.489, 8.925], [5.426, 1.963, 6.836], [9.935, 10.453, 11.006], [9.682, 10.494, 15.342], [9.339, 2.092, 8.564], [1.422, 2.11, 6.729], [8.844, 5.83, 5.962], [1.598, 0.598, 7.309], [6.813, 5.79, 15.112], [4.636, 0.572, 12.088], [8.363, 8.229, 11.183], [9.036, 8.365, 6.621], [6.282, 4.002, 11.645], [6.899, 2.22, 7.402], [1.126, 4.569, 16.103], [2.257, 0.732, 8.788], [5.482, 5.381, 11.397], [9.348, 9.174, 10.277], [7.51, 6.721, 8.056], [4.508, 1.939, 8.19], [8.569, 0.456, 6.667], [4.181, 10.403, 15.192], [1.062, 7.903, 11.213], [5.689, 4.797, 7.583], [1.97, 9.184, 11.577], [2.621, 10.382, 6.274], [6.006, 6.187, 8.355], [9.541, 4.578, 6.678], [8.461, 1.982, 7.183], [5.889, 6.343, 12.713], [5.83, 6.044, 9.961], [10.618, 8.178, 9.932], [9.264, 9.726, 7.457], [6.285, 3.09, 13.012], [4.579, 9.166, 16.144], [1.624, 3.633, 7.283], [1.893, 6.562, 10.978], [0.54, 0.543, 14.614], [5.227, 0.574, 6.022], [8.52, 5.874, 12.76], [0.638, 4.596, 6.418], [1.532, 4.435, 12.552], [5.017, 7.252, 7.634], [9.903, 3.348, 10.772], [7.202, 6.424, 13.704], [9.304, 4.631, 8.311], [4.519, 5.859, 5.485], [5.155, 7.275, 6.008], [0.322, 10.137, 7.502], [10.296, 4.16, 15.186], [4.17, 0.79, 10.517], [6.736, 7.377, 5.624], [7.947, 7.93, 13.735], [4.384, 8.617, 5.587], [4.37, 9.854, 8.133], [10.536, 7.623, 12.533], [3.918, 5.035, 11.489], [2.532, 5.603, 12.147], [8.979, 3.137, 6.161], [6.123, 8.739, 15.903], [10.008, 3.449, 9.196], [5.813, 1.593, 12.553], [2.994, 6.58, 13.376], [4.402, 3.319, 23.686], [2.62, 6.792, 21.124], [9.645, 1.908, 23.2], [4.404, 1.947, 25.16], [2.655, 4.437, 23.384], [8.66, 8.052, 16.487], [0.903, 3.322, 23.681], [7.924, 0.542, 21.233], [6.122, 1.715, 21.123], [7.927, 5.736, 21.289], [6.15, 1.908, 23.2], [4.4, 7.206, 25.131], [0.993, 3.788, 17.537], [0.889, 8.263, 21.475], [6.26, 2.849, 19.338], [2.657, 9.694, 23.372], [6.199, 6.898, 21.043], [7.256, 1.482, 16.011], [7.902, 4.767, 25.204], [2.457, 5.614, 19.276], [4.399, 4.764, 25.206], [0.905, 8.577, 23.652], [6.15, 5.915, 24.77], [9.651, 4.434, 23.389], [2.738, 8.204, 19.684], [4.408, 10.003, 25.19], [9.655, 0.652, 24.778], [7.856, 9.838, 16.006], [6.15, 4.435, 23.394], [0.904, 4.767, 25.199], [7.905, 8.573, 23.656], [2.628, 1.644, 21.127], [0.902, 7.207, 25.124], [6.148, 7.162, 23.178], [4.303, 9.364, 17.721], [9.632, 6.866, 21.065], [6.16, 9.691, 23.375], [2.654, 7.166, 23.174], [3.656, 7.908, 15.594], [4.449, 3.036, 21.453], [7.9, 1.949, 25.161], [0.906, 10.004, 25.19], [0.904, 1.948, 25.151], [9.688, 1.63, 21.056], [4.406, 8.574, 23.654], [7.9, 7.207, 25.132], [7.976, 4.309, 19.733], [4.31, 0.499, 21.358], [9.767, 10.749, 19.469], [7.834, 3.061, 21.476], [9.646, 7.163, 23.174], [7.909, 10.004, 25.195], [0.898, 5.709, 21.297], [6.018, 0.244, 19.65], [0.877, 3.059, 21.507], [2.654, 5.915, 24.762], [2.51, 2.937, 19.536], [7.9, 3.321, 23.687], [0.932, 0.488, 21.296], [7.966, 9.594, 19.809], [9.652, 5.915, 24.765], [9.663, 5.512, 19.462], [7.861, 8.296, 21.508], [6.157, 0.653, 24.779], [2.658, 1.91, 23.198], [0.816, 4.3, 19.758], [9.655, 9.692, 23.373], [2.658, 0.653, 24.776], [4.519, 8.316, 21.515], [0.83, 9.461, 19.775], [4.376, 9.546, 19.916], [6.264, 8.169, 19.406], [3.992, 2.105, 17.045], [4.403, 4.352, 19.512], [3.55, 2.084, 14.852], [4.949, 9.558, 12.386], [7.628, 10.182, 17.854], [1.155, 8.931, 17.698], [10.715, 8.229, 15.951], [1.323, 0.817, 11.4], [3.227, 8.894, 13.526], [10.02, 3.697, 12.888], [4.281, 5.59, 15.022], [4.386, 5.816, 21.134], [5.155, 3.595, 14.103], [2.807, 7.211, 17.718], [10.812, 1.496, 13.284], [8.215, 3.464, 15.841], [2.017, 1.682, 17.767], [4.652, 5.933, 17.179], [7.788, 3.214, 13.614], [9.578, 8.248, 19.586], [2.57, 4.158, 15.397], [2.616, 0.275, 19.424], [5.938, 1.338, 17.741], [1.268, 9.611, 14.328], [9.655, 2.969, 19.536], [7.771, 4.581, 17.571], [6.319, 5.572, 19.423], [6.792, 6.64, 17.455], [1.214, 6.21, 16.328], [1.485, 1.415, 15.607]]}, "notes_on_the_results": {"known_limit": "Where our DFT code holds a lanthanide's 4f shell in the core, it uses pslibrary's PAW files with an added f projector. That projector was set by agreement with VASP, so a repeat in VASP isn't wholly independent. "}, "run_times": ["melt and quench of 2 cells with the learned potential PET-MAD, 64 runs (174 atoms): 2,714 to 5,619 s each on 4 vCPUs (AMD EPYC, Intel Xeon).", "r²SCAN relaxation in our DFT code, 128 runs (174 atoms): 144 to 793 s each on 16 vCPUs (AMD EPYC, Intel Xeon).", "HSE06 single point in our DFT code, 4 runs (174 atoms): 538 to 1,112 s each on 16 vCPUs (AMD EPYC, Intel Xeon)."]}